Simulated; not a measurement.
{"formula": "MnRhGa2", "space_group": "P4/mmm", "property": "optical response and colour of a metal", "method": {"name": "r²SCAN", "program": "dft", "known_error": "In our tests on 21 metals, its reflectance near 633 nm missed the measured one by 4 percentage points in the median, but by 19 to 28 in copper, TiN and AuAl₂, and in an earlier test by 38 in VN."}, "notes": ["The spectrum is that of independent particles, without local fields or spin–orbit coupling. The free electrons' damping isn't calculated, but taken as 0.1 eV. The transitions between bands are smeared by 0.1 eV, and their lifetimes, which would smooth peaks and dips, are left out.", "A reflectance is a flat surface's at normal incidence, and the colour is that of its mirror reflection in daylight. They and ε are means over polarisations. The film is free-standing and has that mean ε, and the sunlight is AM1.5G. The sphere is far smaller than the wavelength, and a value for a range is a mean over photon energy.", "These are the figures of the magnetic order that is given, and can change much with that order. The plasma energy and colour can be far off if the moments are false. Its magnetic order, with its orbitals, has less symmetry than the structure, and so adds to any difference between polarisations. Domains, or warmth, would average that part out.", "The lowest plasmon is taken as the first energy at which ε₁ rises through zero with an ε₂ under 2, or under 5 if that zero is sharp. The strongest peak of energy loss can lie far higher. Over 8 eV ε₁ often grazes zero, so the plasmon can be many eV wide, and another zero could have counted. Its energy hasn't been tested against measurement.", "The remaining notes are on the crystal's structure and ground state.", "r²SCAN can give a metal moments that are too large, or that the real one lacks, and can choose the wrong order."], "caution": "The crystal's structure or ground state is in some doubt; see the notes after the results.", "values": {"unscreened_plasma_energy_of_free_electrons_eV": 4.07, "polarisation_of_plasmon_and_onset": "along c", "lowest_plasmon_eV": 15.97, "interband_onset_eV": null, "reflectance_percent": {"450 nm": 57, "550 nm": 55, "633 nm": 55, "650 nm": 56}, "permittivity_at_633_nm": {"ε1": -0.59, "ε2": 20}, "interband_ε2": {"0.5 eV": 80, "0.75 eV": 84, "1 eV": 45, "1.25 eV": 29, "1.5 eV": 23, "2 eV": 20, "3 eV": 12, "5 eV": 10}, "plasmonic_quality_−ε1/ε2_at_633_nm": 0.03, "colour_CIELAB": {"L*": 79, "a*": 0, "b*": -1, "C*": 1}, "sunlight_absorbed_by_an_opaque_piece_percent": 39, "daylight_through_a_10_nm_film_percent": 21, "width_of_hyperbolic_range_eV": null, "absorption_of_a_small_sphere_in_water_um2_per_um3": {"400 to 700 nm": 15, "700 to 1350 nm": 5.1}, "mean_interband_ε2_from_800_to_2500_nm": 51}, "structure": {"cell": {"a": 3.899, "c": 3.671}, "sites": [["Mn", "1a", 0, 0, 0], ["Rh", "1c", 0.5, 0.5, 0], ["Ga", "2e", 0, 0.5, 0.5]], "relaxed_in": "r²SCAN", "starting_structure": "a calculated one from the Alexandria database"}, "ground_state": {"method": "r²SCAN", "program": "dft", "energy_above_hull_meV_per_atom": 73, "magnetic_order": "antiferromagnetic"}, "notes_on_the_results": {"notes": ["The free electrons' plasma energy is 4.07 eV (3.7 across c and 4.7 along c). The plasmon is given for light polarised along c, where the crystal conducts best. That polarisation's ε₁ first rises through zero at 1.77 eV, but with an ε₂ of 22 that is too damped to count as a plasmon. The lowest zero that is sharp, or has little loss, is the plasmon at 15.97 eV.", "Up to 8 eV, the mean ε₂ of the transitions between bands has local peaks of 83 at 0.6 eV, 11 at 4.8 eV and 11 at 6.6 eV. For light polarised along c, the ε₂ of the transitions between bands is already over 1 at 0.3 eV, the lowest energy that is looked at, so no onset is given. A clear window, in which it stays under 1 just above the plasmon, is looked for only where the plasmon lies under 5 eV.", "At 633 nm, by axis, ε is −2.0 + 18i across c and 2.1 + 24i along c.", "The absorption of a small sphere of it in water has no strong, clear peak between 0.5 and 5 eV, but rises to 52 μm² per μm³ by 5 eV. The sphere's plasmon needs ε₁ near −3.5 and a small ε₂.", "From 3.47 eV to 5.01 eV, ε₁ is negative for one polarisation and positive for another, and that is the widest of several such stretches. But to count as hyperbolic it has to be larger in size than ε₂ in both, and no such range is 0.05 eV wide. Within that stretch it comes nearest at 4.32 eV, where ε is 3.8 + 9.1i across c and −3.0 + 9.3i along c.", "The order of its spins splits polarisations that the structure makes alike, so its contrast between polarisations and any hyperbolic range may owe something to that order, and aren't given as values.", "The remaining notes are on the crystal's structure and ground state.", "The crystal's relaxation moved far from the starting structure.", "In its magnetic order, a distortion strains the crystal by up to 0.3%, which is averaged out in the structure that is given."]}, "run_times": {"this_property": ["r²SCAN single point with independent-particle optics (8 atoms, 800 k-points, 400-point k-mesh for the optics, 117 bands, k·p interpolation between the k-points, spin-polarised): 71 s on 16 vCPUs (Intel Xeon)."]}}